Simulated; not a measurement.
{"material": "Re(0001) on CoSi(001) (FeSi structure)", "family": "metal films on silicides and a germanide", "design": {"metal": "Re(0001)", "substrate": "CoSi(001)"}, "interface": "Re(0001) on CoSi(001) (FeSi structure)", "metal_structure": "hcp", "model": "A clean film on a clean face, at 0 K. It is strained to a common cell with at least six of its atoms to a layer, and never to a smaller one or a multiple of that, even where the two lattices match, so it usually meets the face at many different sites. The work of adhesion is the work to part them, or twice the metal's surface energy if that is less. The contact angle follows from it by the Young–Dupré equation.", "method": "r²SCAN+rVV10 with PAW at 450 eV, in the DFT code. The learned potential PET-MAD searched for the face's reconstruction and the film's placing, and DFT relaxed the lowest that it found, with the ceramic's lower half held and the film's outer layers rigid. There is no dipole correction. Each material's crystal and surface energy, and an insulator's band edges, were calculated once beforehand, and aren't among this design's timed runs.", "check_against_measurements": {"summary": "No measurement of wetting was found for these crystals, so the values are unchecked. On insulating oxides and halides, the same method's changes were 0.73 J/m² off, against 0.84 for predicting none.", "properties": {}}, "work_of_adhesion_J_per_m2": 4.19, "work_to_part_J_per_m2": 4.19, "work_to_part_before_sides_relax_J_per_m2": 4.81, "work_to_part_by_PET_MAD_J_per_m2": 3.82, "given_back_as_sides_relax_J_per_m2": {"film": 0.45, "ceramic": 0.18}, "contact_angle_degrees": 72, "metal_surface_energy_J_per_m2": 3.21, "ceramic_surface_energy_mean_of_both_faces_J_per_m2": 2.4, "first_layer_above_highest_ceramic_atom_angstrom": 1.99, "first_layer_to_nearest_ceramic_atom": {"Re–Co": {"least_angstrom": 2.36, "mean_angstrom": 2.66, "film_atoms": 15, "film_atoms_near_the_least": 10, "near_means_within_angstrom": 0.35}, "Re–Si": {"least_angstrom": 2.39, "mean_angstrom": 2.62, "film_atoms": 15, "film_atoms_near_the_least": 9, "near_means_within_angstrom": 0.35}}, "in_the_top_angstrom_of_a_cell_of_the_bare_face": "2 Si and 2 Co", "area_angstrom2": 95.7, "film_principal_strains": [0.0054, -0.0325], "angle_as_laid_between_film_shortest_in_plane_bond_and_face_shortest_repeat_degrees": 12.5, "k_mesh": [3, 3, 1], "crystals": ["CoSi is indexed in P213, with a = 4.376 Å, as DFT relaxed it. It started from the Crystallography Open Database's entry 1010036, which PET-MAD relaxed first."], "structure_relaxed_by_PET_MAD": {"cell_angstrom": [[4.376, 8.751, 0.0], [-8.751, 4.376, 0.0], [0.0, 0.0, 27.065]], "elements": ["Co", "Co", "Co", "Co", "Co", "Si", "Si", "Si", "Si", "Si", "Si", "Si", "Si", "Si", "Si", "Co", "Co", "Co", "Co", "Co", "Co", "Co", "Co", "Co", "Co", "Si", "Si", "Si", "Si", "Si", "Si", "Si", "Si", "Si", "Si", "Co", "Co", "Co", "Co", "Co", "Co", "Co", "Co", "Co", "Co", "Si", "Si", "Si", "Si", "Si", "Si", "Si", "Si", "Si", "Si", "Co", "Co", "Co", "Co", "Co", "Co", "Co", "Co", "Co", "Co", "Si", "Si", "Si", "Si", "Si", "Si", "Si", "Si", "Si", "Si", "Co", "Co", "Co", "Co", "Co", "Re", "Re", "Re", "Re", "Re", "Re", "Re", "Re", "Re", "Re", "Re", "Re", "Re", "Re", "Re", "Re", "Re", "Re", "Re", "Re", "Re", "Re", "Re", "Re", "Re", "Re", "Re", "Re", "Re", "Re", "Re", "Re", "Re", "Re", "Re", "Re", "Re", "Re", "Re", "Re", "Re", "Re", "Re", "Re", "Re", "Re", "Re", "Re", "Re", "Re", "Re", "Re", "Re", "Re", "Re", "Re", "Re", "Re", "Re", "Re"], "positions_angstrom": [[-0.494, 6.984, 5.547], [-4.87, 2.608, 5.547], [-4.87, 6.984, 5.547], [-4.87, 11.359, 5.547], [-0.494, 2.608, 5.547], [-2.69, 6.176, 5.5], [-2.69, 10.552, 5.5], [-7.066, 6.176, 5.5], [1.685, 6.176, 5.5], [-2.69, 1.8, 5.5], [-0.43, 4.792, 6.126], [-0.43, 9.167, 6.126], [-4.805, 4.792, 6.126], [-4.805, 9.167, 6.126], [-0.43, 0.416, 6.126], [-2.654, 8.328, 6.346], [-7.03, 3.952, 6.346], [1.721, 3.952, 6.346], [1.721, 8.328, 6.346], [-2.654, 3.952, 6.346], [-1.749, 6.091, 7.622], [-1.749, 10.467, 7.622], [-6.125, 6.091, 7.622], [2.627, 6.091, 7.622], [-1.749, 1.715, 7.622], [-3.975, 6.967, 7.635], [-3.975, 11.342, 7.635], [0.401, 2.591, 7.635], [0.401, 6.967, 7.635], [-3.975, 2.591, 7.635], [-1.778, 8.342, 8.458], [-6.154, 3.966, 8.458], [-6.154, 8.342, 8.458], [2.598, 8.342, 8.458], [-1.778, 3.966, 8.458], [-3.92, 4.831, 8.503], [-3.92, 9.207, 8.503], [-8.296, 4.831, 8.503], [0.456, 4.831, 8.503], [0.456, 9.207, 8.503], [-0.46, 7.014, 9.743], [-4.848, 2.655, 9.773], [-4.856, 7.008, 9.788], [-4.853, 11.394, 9.786], [-0.471, 2.652, 9.723], [-2.587, 6.118, 9.825], [-2.612, 10.524, 9.846], [-7.004, 6.15, 9.907], [1.766, 6.128, 9.888], [-2.601, 1.769, 9.816], [-0.38, 4.746, 10.63], [-0.436, 9.157, 10.612], [-4.811, 4.808, 10.644], [-4.778, 9.165, 10.649], [-0.413, 0.416, 10.634], [-2.624, 8.242, 10.631], [-7.034, 3.904, 10.704], [1.752, 3.878, 10.749], [1.676, 8.258, 10.713], [-2.637, 3.901, 10.683], [-1.676, 6.05, 11.94], [-1.72, 10.508, 11.978], [-6.116, 6.134, 12.137], [2.704, 6.155, 12.07], [-1.678, 1.753, 11.9], [-3.931, 6.952, 12.043], [-3.91, 11.3, 12.186], [0.475, 2.54, 12.686], [0.492, 7.006, 12.41], [-3.935, 2.647, 12.049], [-1.674, 8.148, 12.692], [-6.053, 3.925, 12.78], [-5.986, 8.448, 12.844], [2.499, 8.448, 12.804], [-1.671, 3.889, 12.825], [-3.899, 4.822, 12.8], [-3.735, 9.125, 12.752], [-8.382, 4.656, 12.836], [0.472, 4.825, 12.757], [0.382, 9.316, 12.767], [-1.793, 9.125, 14.851], [-2.756, 11.618, 14.694], [-5.3, 12.134, 14.88], [-7.942, 12.756, 14.975], [-0.952, 13.727, 14.92], [-3.577, 14.276, 15.058], [-6.193, 14.832, 14.573], [-0.027, 11.143, 14.687], [0.839, 15.747, 14.644], [-1.867, 16.193, 14.98], [-4.492, 16.87, 14.955], [1.65, 13.137, 15.013], [-0.154, 18.289, 14.962], [-2.696, 18.91, 14.812], [-5.289, 19.482, 14.653], [-0.338, 9.502, 17.065], [-1.233, 12.096, 16.979], [-3.837, 12.661, 17.102], [-6.45, 13.288, 17.006], [0.52, 14.18, 17.102], [-2.099, 14.729, 17.189], [-4.756, 15.326, 17.117], [-7.356, 15.876, 17.018], [2.285, 16.206, 16.94], [-0.321, 16.749, 17.052], [-2.973, 17.373, 17.062], [-5.593, 17.985, 17.082], [-2.984, 10.081, 17.049], [-5.616, 10.651, 17.142], [-3.858, 19.972, 17.068], [-1.818, 8.995, 19.34], [-2.694, 11.621, 19.34], [-5.319, 12.204, 19.34], [-7.944, 12.788, 19.34], [-0.943, 13.663, 19.34], [-3.569, 14.246, 19.34], [-6.194, 14.83, 19.34], [-0.068, 11.037, 19.34], [0.807, 15.705, 19.34], [-1.818, 16.288, 19.34], [-4.444, 16.872, 19.34], [1.682, 13.079, 19.34], [-0.068, 18.33, 19.34], [-2.694, 18.914, 19.34], [-5.319, 19.497, 19.34], [-0.36, 9.482, 21.565], [-1.235, 12.107, 21.565], [-3.86, 12.69, 21.565], [-6.486, 13.274, 21.565], [0.515, 14.149, 21.565], [-2.11, 14.732, 21.565], [-4.736, 15.316, 21.565], [-7.361, 15.899, 21.565], [2.265, 16.191, 21.565], [-0.36, 16.774, 21.565], [-2.985, 17.358, 21.565], [-5.611, 17.941, 21.565], [-2.985, 10.065, 21.565], [-5.611, 10.648, 21.565], [-3.86, 19.983, 21.565]]}, "structure_relaxed_by_DFT": {"cell_angstrom": [[4.376, 8.751, 0.0], [-8.751, 4.376, 0.0], [0.0, 0.0, 27.065]], "elements": ["Co", "Co", "Co", "Co", "Co", "Si", "Si", "Si", "Si", "Si", "Si", "Si", "Si", "Si", "Si", "Co", "Co", "Co", "Co", "Co", "Co", "Co", "Co", "Co", "Co", "Si", "Si", "Si", "Si", "Si", "Si", "Si", "Si", "Si", "Si", "Co", "Co", "Co", "Co", "Co", "Co", "Co", "Co", "Co", "Co", "Si", "Si", "Si", "Si", "Si", "Si", "Si", "Si", "Si", "Si", "Co", "Co", "Co", "Co", "Co", "Co", "Co", "Co", "Co", "Co", "Si", "Si", "Si", "Si", "Si", "Si", "Si", "Si", "Si", "Si", "Co", "Co", "Co", "Co", "Co", "Re", "Re", "Re", "Re", "Re", "Re", "Re", "Re", "Re", "Re", "Re", "Re", "Re", "Re", "Re", "Re", "Re", "Re", "Re", "Re", "Re", "Re", "Re", "Re", "Re", "Re", "Re", "Re", "Re", "Re", "Re", "Re", "Re", "Re", "Re", "Re", "Re", "Re", "Re", "Re", "Re", "Re", "Re", "Re", "Re", "Re", "Re", "Re", "Re", "Re", "Re", "Re", "Re", "Re", "Re", "Re", "Re", "Re", "Re", "Re"], "positions_angstrom": [[-0.494, 6.984, 5.547], [-4.87, 2.608, 5.547], [-4.87, 6.984, 5.547], [-4.87, 11.359, 5.547], [-0.494, 2.608, 5.547], [-2.69, 6.176, 5.5], [-2.69, 10.552, 5.5], [-7.066, 6.176, 5.5], [1.685, 6.176, 5.5], [-2.69, 1.8, 5.5], [-0.43, 4.792, 6.126], [-0.43, 9.167, 6.126], [-4.805, 4.792, 6.126], [-4.805, 9.167, 6.126], [-0.43, 0.416, 6.126], [-2.654, 8.328, 6.346], [-7.03, 3.952, 6.346], [1.721, 3.952, 6.346], [1.721, 8.328, 6.346], [-2.654, 3.952, 6.346], [-1.749, 6.091, 7.622], [-1.749, 10.467, 7.622], [-6.125, 6.091, 7.622], [2.627, 6.091, 7.622], [-1.749, 1.715, 7.622], [-3.975, 6.967, 7.635], [-3.975, 11.342, 7.635], [0.401, 2.591, 7.635], [0.401, 6.967, 7.635], [-3.975, 2.591, 7.635], [-1.778, 8.342, 8.458], [-6.154, 3.966, 8.458], [-6.154, 8.342, 8.458], [2.598, 8.342, 8.458], [-1.778, 3.966, 8.458], [-3.92, 4.831, 8.503], [-3.92, 9.207, 8.503], [-8.296, 4.831, 8.503], [0.456, 4.831, 8.503], [0.456, 9.207, 8.503], [-0.456, 7.01, 9.778], [-4.852, 2.659, 9.792], [-4.858, 7.009, 9.794], [-4.842, 11.387, 9.797], [-0.46, 2.654, 9.753], [-2.605, 6.133, 9.831], [-2.619, 10.53, 9.863], [-7.002, 6.157, 9.9], [1.769, 6.14, 9.876], [-2.613, 1.785, 9.818], [-0.391, 4.754, 10.629], [-0.438, 9.168, 10.618], [-4.809, 4.81, 10.646], [-4.78, 9.16, 10.661], [-0.423, 0.401, 10.618], [-2.629, 8.263, 10.625], [-7.042, 3.922, 10.71], [1.741, 3.892, 10.749], [1.683, 8.288, 10.687], [-2.645, 3.908, 10.685], [-1.701, 6.049, 11.945], [-1.718, 10.504, 12.002], [-6.131, 6.12, 12.132], [2.666, 6.157, 12.042], [-1.667, 1.746, 11.895], [-3.964, 6.958, 12.055], [-3.935, 11.314, 12.209], [0.462, 2.58, 12.503], [0.448, 7.014, 12.256], [-3.925, 2.638, 12.088], [-1.685, 8.163, 12.69], [-6.055, 3.925, 12.772], [-6.03, 8.463, 12.85], [2.51, 8.396, 12.787], [-1.664, 3.897, 12.818], [-3.881, 4.824, 12.803], [-3.742, 9.125, 12.762], [-8.398, 4.701, 12.833], [0.467, 4.856, 12.756], [0.404, 9.29, 12.788], [-1.772, 9.088, 14.891], [-2.714, 11.577, 14.667], [-5.259, 12.103, 14.911], [-7.908, 12.744, 15.013], [-0.906, 13.678, 14.922], [-3.543, 14.271, 15.046], [-6.148, 14.782, 14.466], [0.019, 11.068, 14.794], [0.926, 15.699, 14.636], [-1.779, 16.146, 14.981], [-4.433, 16.846, 14.934], [1.687, 13.064, 15.017], [-0.107, 18.253, 14.975], [-2.651, 18.9, 14.82], [-5.232, 19.451, 14.59], [-0.284, 9.469, 17.054], [-1.187, 12.076, 16.958], [-3.787, 12.642, 17.051], [-6.4, 13.267, 17.005], [0.575, 14.155, 17.054], [-2.058, 14.702, 17.156], [-4.72, 15.289, 17.056], [-7.297, 15.856, 17.014], [2.337, 16.185, 16.933], [-0.265, 16.729, 17.034], [-2.915, 17.325, 17.031], [-5.534, 17.962, 17.036], [-2.931, 10.055, 17.02], [-5.575, 10.616, 17.1], [-3.81, 19.952, 17.041], [-1.784, 8.965, 19.335], [-2.66, 11.591, 19.335], [-5.285, 12.174, 19.335], [-7.91, 12.758, 19.335], [-0.909, 13.633, 19.335], [-3.535, 14.216, 19.335], [-6.16, 14.8, 19.335], [-0.034, 11.007, 19.335], [0.841, 15.675, 19.335], [-1.784, 16.258, 19.335], [-4.41, 16.842, 19.335], [1.716, 13.049, 19.335], [-0.034, 18.3, 19.335], [-2.66, 18.884, 19.335], [-5.285, 19.467, 19.335], [-0.326, 9.452, 21.56], [-1.201, 12.077, 21.56], [-3.826, 12.66, 21.56], [-6.452, 13.244, 21.56], [0.549, 14.119, 21.56], [-2.076, 14.702, 21.56], [-4.702, 15.286, 21.56], [-7.327, 15.869, 21.56], [2.3, 16.161, 21.56], [-0.326, 16.744, 21.56], [-2.951, 17.328, 21.56], [-5.577, 17.911, 21.56], [-2.951, 10.035, 21.56], [-5.577, 10.618, 21.56], [-3.826, 19.953, 21.56]]}, "run_times": ["search of a film's placings with PET-MAD (140 atoms): 136 s on 16 vCPUs (AMD EPYC).", "r²SCAN+rVV10 relaxation of a slab, 5 runs (60 to 140 atoms): 217 to 2,201 s each on 16 vCPUs (Intel Xeon)."]}